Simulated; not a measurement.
{"formula": "K2VH2F8", "space_group": "P2_1/c", "property": "magnetic ground state among collinear orders", "method": {"name": "r²SCAN+U (U = 1 eV on V)", "program": "dft", "known_error": "On oxides and halides with a U in our tests, it told rightly whether a magnet has a net moment or is an antiferromagnet in 158 of 184, missed measured ordered moments by 0.3 μB on average, and gave an order to 10 of 11 that really have none. Its competing phases and elements may have used any of our builds. Put on one zero, their energies agreed within 0.13 meV per atom in nine of ten, but about one magnetic run in fifty ended in another state."}, "notes": ["The moments are spins alone, and a site's is that within a sphere whose radius is about 0.4 of its atom's shortest bond.", "In our tests on five chlorides and bromides, the gap in r²SCAN with a U was up to 1.5 eV too narrow. We have tested no fluoride, whose gap may be several eV too narrow.", "A U can give moments to a compound with one d electron that really has none, as it does the metal SrVO₃, and VO₂, whose ions really pair."], "caution": "Some of these results are doubtful; see the notes after them.", "structure": {"cell": {"a": 5.242, "b": 7.974, "c": 8.534, "beta": 92.25}, "sites": [["K", "4e", 0.4271, 0.1866, 0.7104], ["V", "2a", 0, 0, 0], ["H", "4e", 0.1357, 0.6652, 0.0534], ["F", "4e", 0.0926, 0.2278, 0.9648], ["F", "4e", 0.1714, 0.0046, 0.1906], ["F", "4e", 0.2835, 0.5684, 0.4017], ["F", "4e", 0.2986, 0.6077, 0.0611]], "relaxed_in": "r²SCAN+U (U = 1 eV on V)", "starting_structure": "a guess, made by putting other elements into another crystal's structure, and relaxing or resizing it with learned potentials"}, "values": {"magnetic_order": "ferromagnetic", "kind_of_order_is_decided_in_this_method": false, "net_moment_μB_per_formula_unit": 1.0, "magnetisation_T": 0.065, "site_moments_μB": {"V": 0.78}, "list_of_orders": [{"order": "parallel spins", "energy_meV_per_magnetic_atom": 0}, {"order": "spins opposed in none of the V–V pairs at 5.24 Å and half at 5.84 Å", "energy_meV_per_magnetic_atom": 0.0}, {"order": "spins opposed in none of the V–V pairs at 5.24 Å and all at 5.84 Å", "energy_meV_per_magnetic_atom": 0.0}, {"order": "spins opposed in all of the V–V pairs at 5.24 Å and none at 5.84 Å", "energy_meV_per_magnetic_atom": 0.1}]}, "ground_state": {"method": "r²SCAN+U", "program": "dft", "energy_above_hull_meV_per_atom": 0}, "notes_on_the_results": {"notes": ["By their coarse meshes of k-points, the list's energies can be several meV off.", "The lowest orders that were compared lie within 1 meV per magnetic atom of each other, so in this method the crystal would order only below about 10 K, if at all, unless other pairs of spins couple more strongly.", "The magnetic order is undecided, since the lowest states are too close to rank with confidence. One of them has opposed spins and no net moment, and the values are for another.", "This is the lowest state found from seven collinear starts. The list's distances and energies, per V, are from rougher runs with fewer k-points, on the structure relaxed from parallel spins. The list leaves out further states, from +0.1 up.", "The electrons with a U may settle in several states, and this is the lowest that a search found in this cell."]}}